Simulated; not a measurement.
{"formula": "V5Si", "space_group": "Cmmm", "property": "surface energy and work function", "of": {"face": "(1 1 0)", "terminations": ["half a plane of V, with Si at 0.66 Å beneath it as cut", "half a plane of V, with V at 0.66 Å and V at 1.28 Å beneath it as cut"]}, "method": {"name": "r²SCAN on a slab", "program": "dft"}, "notes": ["The cut leaves half of one plane on each side, and a face that ends in a whole plane can have very different values.", "The cut breaks 44.5 V–V (2.57 to 3.02 Å) and 24.7 V–Si (2.57 to 2.83 Å) bonds per nm², for the two new faces together.", "The slab's two sides differ, so its energy and stress are their means, and any pair of numbers is in the order of the terminations.", "The slab is bare and stoichiometric. A learned potential (PET-OMat) chose its cut and starting positions, from which r²SCAN relaxed it, with its middle held."], "caution": "Some of these results are doubtful; see the notes after them.", "structure": {"cell": {"a": 4.076, "b": 12.319, "c": 3.12}, "sites": [["V", "2a", 0, 0, 0], ["V", "4i", 0, 0.3305, 0], ["V", "4j", 0, 0.1595, 0.5], ["Si", "2c", 0.5, 0, 0.5]], "relaxed_in": "r²SCAN", "starting_structure": "a calculated one from the Alexandria database", "slab": {"atoms": 72, "thickness_A": 11.6, "surface_cell": {"a": 6.24, "b": 12.98, "gamma": 90.0}}}, "values": {"mean_surface_energy_J_per_m2": null, "work_function_eV": null}, "ground_state": {"method": "r²SCAN", "program": "dft", "energy_above_hull_meV_per_atom": 69, "magnetic_order": "antiferromagnetic", "kind_of_order_is_decided_in_this_method": false}, "notes_on_the_results": {"notes": ["Those differ slightly, which adds to the error of any difference between the runs, and can by itself fail a check.", "The slab, or the cell that it's set against, may not have kept the crystal's state of spins and orbitals. So its figures are unreliable, and none is given as a value.", "The remaining notes are on the crystal's structure and ground state.", "The magnetic order is undecided, since the lowest states are too close to rank with confidence. Only some starts reach its moments, and DFT often gives such a metal moments that the real one lacks, so this one's may not be real."], "on_the_method": {"known_error": "None applies, since it gives no value."}}, "run_times": {"this_property": ["The learned potential PET-OMat, first guess at the structure, which DFT may not use (12 atoms): 11 s on 4 vCPUs (AMD EPYC).", "The learned potential PET-OMat, screening and relaxations of candidate slabs, 4 runs: from 26 s (at most 121 atoms, 1 face) to 1.9 min (at most 96 atoms, 12 faces) on 16 vCPUs, summing to 4.4 min.", "r²SCAN relaxation in a fixed cell, 3 runs (spin-polarised, cell with vacuum): from 94 s (24 atoms, 54 k-points, 5 steps) to 3.5 min (36 atoms, 36 k-points, 7 steps) on 16 vCPUs (AMD EPYC), summing to 7.5 min.", "r²SCAN single point, 9 runs (spin-polarised): from 54 s (12 atoms, 1,377 k-points) to 7.5 min (72 atoms, 45 k-points, cell with vacuum) on 16 vCPUs, summing to 26 min.", "r²SCAN relaxation in a fixed cell, with its SCF unconverged (72 atoms, 18 k-points, spin-polarised, cell with vacuum, 2 steps): 2.0 h on 16 vCPUs (AMD EPYC).", "r²SCAN relaxation in a fixed cell (72 atoms, 18 k-points, spin-polarised, cell with vacuum, 6 steps): 5.2 h on 32 vCPUs (Intel Xeon).", "r²SCAN relaxation in a fixed cell (72 atoms, 18 k-points, spin-polarised, cell with vacuum, 6 steps): 29 min on 16 vCPUs (AMD EPYC).", "Together these used 216 vCPU-hours.", "These runs were for 5 cuts of its faces together."]}}